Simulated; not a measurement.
{"formula": "GdYO2Te", "space_group": "I4mm", "property": "relaxed structure and formation energy", "method": {"name": "r²SCAN", "program": "dft", "known_error": "On oxides and halides in our tests, it missed measured formation enthalpies by 0.07 eV per atom and volumes by 1% on average. Its competing phases and elements may have used any of our builds. Put on one zero, their energies agreed within 0.13 meV per atom in nine of ten, but about one magnetic run in fifty ended in another state."}, "notes": ["A learned potential took the relaxation's first steps, and DFT finished it. No distortion of lower symmetry was looked for, except any that an order of spins or orbitals brings, so the crystal may be unstable against one.", "The values with spin–orbit coupling rest on a further run, with no atom moved and the spins started along c. All the others leave it out.", "The hull is built from a list of measured and predicted phases of these elements, in the same method. Most of those were relaxed by a learned potential and then loosely by DFT, which in a few left the potential's cell as it was.", "In our tests the cohesive energies of 22 transition metals missed by 0.4 eV per atom on average, and a compound carries its elements' errors in proportion.", "Our list of phases has no other structure of this formula, so none was compared.", "Its gap is called direct or indirect in the zone of the magnetic cell, which is twice as large as the crystal's primitive cell and folds its bands.", "The gap in r²SCAN is typically 20 to 30% too narrow, by our tests.", "r²SCAN can choose the wrong magnetic order, or give one to a crystal that really has none."], "structure": {"cell": {"a": 3.943, "c": 12.542}, "sites": [["Gd", "2a", 0, 0, 0], ["Y", "2a", 0, 0, 0.3245], ["O", "4b", 0, 0.5, 0.4096], ["Te", "2a", 0, 0, 0.6618]], "relaxed_in": "r²SCAN", "before_relaxation": {"source": "a calculated one from the Open Quantum Materials Database", "space_group": "I4mm", "cell": {"a": 3.937, "c": 12.498}, "sites": [["Gd", "2a", 0, 0, 0], ["Y", "2a", 0, 0, 0.3233], ["O", "4b", 0, 0.5, 0.4103], ["Te", "2a", 0, 0, 0.6617]]}}, "values": {"formation_energy_eV_per_atom": -3.221, "energy_above_hull_meV_per_atom": 1, "cohesive_energy_eV_per_atom": 6.44, "band_gap_eV": 1.59, "gap_is_direct": false, "least_direct_gap_eV": 1.91, "density_g_per_cm3": 6.91, "volume_Å3_per_atom": 19.5, "magnetic_order": "antiferromagnetic", "kind_of_order_is_decided_in_this_method": true, "net_moment_μB_per_formula_unit": 0.0, "formation_energy_with_spin_orbit_eV_per_atom": -3.217, "band_gap_with_spin_orbit_eV": 1.56, "dimensions_of_bonding": 3, "is_polar": true, "nearest_neighbours_Å": {"Y–O": 2.24, "Gd–O": 2.27, "Gd–Te": 3.45}, "neighbours": {"Gd": "4 O at 2.27 Å and 4 Te at 3.45 Å [GdO₄Te₄ square antiprism]", "Y": "4 O at 2.24 Å and 4 Te at 3.46 Å [YO₄Te₄ square antiprism]", "O": "2 Y at 2.24 Å and 2 Gd at 2.27 Å", "Te": "4 Gd at 3.45 Å and 4 Y at 3.46 Å"}, "shortest_distances_of_other_pairs_Å": {"Gd–Y": 3.55, "Gd–Gd": 3.94, "Y–Y": 3.94}, "lowest_mixture_of_other_formulas": [{"formula": "Gd2O2Te", "space_group": "I4/mmm", "share_of_atoms": 0.5, "formation_energy_eV_per_atom": -3.189, "structure_is_from": "the Materials Project"}, {"formula": "Y2O2Te", "space_group": "I4/mmm", "share_of_atoms": 0.5, "formation_energy_eV_per_atom": -3.255, "structure_is_from": "the Materials Project"}], "energy_above_that_mixture_meV_per_atom": 1}, "notes_on_the_results": {"notes": ["Through its 4 O and 4 Te, Gd shares faces with 4 Gd and 1 Y, edges with 8 Y, and corners with 4 Gd and 4 Y. Through its 4 O and 4 Te, Y shares faces with 1 Gd and 4 Y, edges with 8 Gd, and corners with 4 Gd and 4 Y.", "The formation energy is relative to ferromagnetic hcp Gd, hcp Y (ferromagnetic in r²SCAN, unlike the real metal; the moments lower that metal by about 40 meV per Y atom), O₂ molecules and trigonal Te."]}, "run_times": {"relaxation_and_ground_state": ["The learned potential PET-OMat, first guess at the structure, which DFT may not use (5 atoms): 11 s on 4 vCPUs (Intel Xeon).", "r²SCAN single point, 8 runs (spin-polarised): from 7 s (5 atoms, 100 k-points, light settings) to 32 s (10 atoms, 200 k-points) on 4 vCPUs (Intel Xeon), summing to 2.1 min.", "r²SCAN relaxation (5 atoms, 100 k-points, spin-polarised, 6 steps): 12 s on 4 vCPUs (Intel Xeon).", "r²SCAN single point with band energies (10 atoms, 200 k-points, bands at 59 k-points, spin-polarised): 14 s on 16 vCPUs (Intel Xeon).", "r²SCAN single point with band energies, 2 runs (10 atoms, spin-polarised): 21 s (36 k-points, bands at 11 k-points) and 27 s (200 k-points, bands at 13 k-points) on 4 vCPUs (Intel Xeon).", "r²SCAN+SOC single point with band energies (10 atoms, 36 k-points, bands at 11 k-points): 11 s on 16 vCPUs (Intel Xeon).", "Together these used 20 vCPU-minutes."]}}